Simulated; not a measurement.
{"formula": "Ba2Mg2As2O", "space_group": "P6_3/mmc", "property": "refractive index and optical absorption", "method": {"name": "r²SCAN+rVV10 by independent particles, moved to HSE06's gap, without excitons, local fields, phonons or spin–orbit coupling", "program": "dft", "known_error": "In our tests on 54 crystals with direct gaps over 1.2 eV, it missed the refractive index measured below the gap by 3% on average, while Abbe numbers were about a quarter too high, and absorption near the edge was often only half the measured."}, "notes": ["The onsets share the error of HSE06's gap. In our tests on 150 semiconductors to which it gave 1 to 4 eV, HSE06 missed the measured gap by 0.3 eV on average, and was up to about 1 eV too narrow in ionic ones.", "The remaining notes are on the crystal's structure and ground state.", "The gap in r²SCAN+rVV10 is typically 20 to 30% too narrow, by our tests."], "caution": "Some of these results are doubtful; see the notes after them.", "values": {"refractive_index_at_long_wavelengths": 2.64, "electronic_permittivity": 6.97, "refractive_index_at_589_nm": 3.06, "refractive_index_at_589_nm_by_polarisation": {"across c": 3.21, "along c": 2.74}, "birefringence_at_long_wavelengths": 0.25, "birefringence_at_589_nm": 0.463, "abbe_number": null, "onset_of_direct_absorption_at_1_per_μm_eV": 2.28, "onset_above_band_gap_eV": 0.54, "onset_of_direct_absorption_at_10_per_μm_eV": 2.55, "direct_absorption_at_589_nm_per_μm": 0, "efficiency_of_an_ideal_solar_cell_0.5_μm_thick_by_direct_absorption_percent": 13.0}, "structure": {"cell": {"a": 4.533, "c": 19.442}, "sites": [["Ba", "2a", 0, 0, 0], ["Ba", "2b", 0, 0, 0.25], ["Mg", "4f", "1/3", "2/3", 0.1472], ["As", "4f", "1/3", "2/3", 0.6104], ["O", "2c", "1/3", "2/3", 0.25]], "relaxed_in": "r²SCAN+rVV10", "starting_structure": "a calculated one from the Open Quantum Materials Database"}, "ground_state": {"method": "r²SCAN+rVV10", "program": "dft", "energy_above_hull_meV_per_atom": 67, "magnetic_order": "none"}, "notes_on_the_results": {"notes": ["Every transition is moved up by 0.37 eV, which makes the least direct gap 2.11 eV, as in HSE06. The band gap in HSE06 is 1.74 eV, and without phonons nothing is absorbed between the two.", "The transition across r²SCAN+rVV10's least direct gap, at M, is weak: its Kane energy 2|p|²/m is 0.22 eV, as a mean over polarisations (0.33 across c and 0.00 along c). The first transition at that point whose mean Kane energy is 1 eV or more lies 0.36 eV higher.", "The polarisations' onsets lie close together: their spread, from where one reaches 1 per μm to where all do, is 0.03 eV.", "Up to 9 eV, the mean ε₂, smoothed by 0.1 eV, has peaks of 7.4 at 3.2 eV and 11 at 5.2 eV.", "The mean index rises by 0.6171 from 656 to 486 nm, for an Abbe number of 3.3, which doesn't count, since the crystal absorbs at or near those wavelengths.", "Sunlight (AM1.5G) offers 21.3 mA/cm² above the band gap of 1.74 eV, of which a film 500 nm thick on a mirror, with no reflection at its front, absorbs 9.9 by direct transitions. With only the radiative loss of a perfect absorber with that gap, a film's efficiency would be 13.0%. With so indirect a gap a real film also absorbs with a phonon's help, as silicon does, and could be far more efficient.", "Spin–orbit coupling, which is left out, narrows the band gap by 0.08 eV, and may move the onsets by as much. The absorption at 589 nm could then be much stronger."]}, "run_times": {"this_property": ["HSE06 single point (14 atoms, 72 k-points): 19 s on 16 vCPUs (AMD EPYC).", "r²SCAN+rVV10 single point with independent-particle optics (14 atoms, 72 k-points, 160 bands, k·p interpolation between the k-points): 79 s on 4 vCPUs (AMD EPYC).", "r²SCAN+rVV10 single point with independent-particle optics (14 atoms, 72 k-points, 1 k-point for the optics, 45 empty bands): 34 s on 4 vCPUs (AMD EPYC).", "Together these used 13 vCPU-minutes."]}}